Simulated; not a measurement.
{"step": "SiHCl3* → SiCl3* + H*", "covered_by": "CH2CHCH2*, 4 in the cell, or 2.5 a nm²", "face": "IrSi(011)", "about": "Part of a network of reactions for the thermal atomic layer deposition of IrSi on itself. The slab was cut from the crystal at rev-vdW-DF2's lattice (a = 5.556, b = 3.295, c = 6.265 Å), and is 7.4 Å thick, with its lowest 50% of atoms held and Si outermost. In rev-vdW-DF2 it had the lowest surface energy, by only 1 to 3%, of 38 endings of 9 low-index faces that aren't polar, each in its smallest cell, at chemical potentials midway between those of the film's equilibria with its two neighbouring solids. In rev-vdW-DF2's tests of this slab with Cl, CO and an adatom, a finer k-mesh than the energies' moved an energy of adsorption by up to 0.03 eV (1.6%), and more held layers by 0.07 eV (4.1%), where the percentages are of those energies' mean size.", "method": "Plane-wave PAW DFT in our DFT code. rev-vdW-DF2 made the structures and vibrations, from starts that learned potentials proposed, and r²SCAN+rVV10, optB88-vdW and RPBE are single points on those structures. optB88-vdW is close kin to rev-vdW-DF2, so their agreement shows little. RPBE has no dispersion, so it binds large fragments too weakly, to the slab and to each other. A star marks what is adsorbed. Energies are electronic, with no zero-point energy unless they say so. PET-MAD ran with D3 dispersion. The slab is Ir48Si48, with its lowest 48 atoms held, in a cell of 1.57 nm² by 25 Å, with a dipole correction. Its k-mesh is 2×2 shifted for structures and 2×2 shifted for energies, which are extrapolated from a Gaussian smearing of 0.2 eV. Each energy had a search for lower electronic states. rev-vdW-DF2's also tested for a magnet, and the other methods have spin only where it found one. In a bond or a structure the slab's atoms are marked (s) and the layer's (l), and z is from the slab's highest atom under the layer alone. Atoms count as bonded within 1.22 times the sum of their covalent radii plus 0.1 Å, and hollows of different stacking aren't told apart. Wavenumbers are with the slab held still, so by the reduced mass the stretch of a bond to one of its atoms is too low, by up to about half where that atom is much the lighter. The layer is held still too, so the stretch of a heavy atom's bond to one of its light atoms can be several times too low. The layer's copies are spectators, and whatever the equation names is added to them. Every structure has that same count, which stay whole on the slab but are arranged anew, and its energy is taken against the layer alone, as its own search arranged it, which needn't be the lowest way. What is added can squeeze the spectators into the rest of a small cell, which can cost more than on a wide face at this coverage. Only a metal atom that is added, bare or in a complex, may bond to spectators, and not if one of its ligands is their like. Any other bond to one counts as another species, and so as another step. Whether such a layer would form, or last at a process's temperature, isn't tested here. Each reactant and product is at its lowest found, in a cell of its own with the whole layer. But SiHCl3* was sought by landing the free molecule, so a lower form may lie behind a barrier. A path may pass through such a form, and the values still count from the given one.", "the_layer_alone_in_rev-vdW-DF2": {"copies_by_their_bonds": {"C to 1 Ir; C to 1 Si (×2)": 4}}, "search": "The learned potential PET-MAD began 18 scans and 40 guesses with the bonds half made, tried tops in 80 further arrangements of the spectators, and refined the lowest. DFT tried 2 of its lowest paths, and a lower one may exist. Moves between sites, of the spectators too, are taken to be faster than the step.", "known_errors": ["Against 15 barriers of small molecules on Ru, Rh, Ir and NiAl, derived from measurements (three are those of functionals that match molecular beams, one of them RPBE), the mean absolute error was 0.41 eV (46% of the mean size) in rev-vdW-DF2, 0.50 (55%) in r²SCAN+rVV10, 0.35 (39%) in optB88-vdW and 0.16 (18%) in RPBE. On average rev-vdW-DF2 put the 7 from the gas 0.56 eV (77%) too low, the 5 splittings on the surface 0.29 eV (31%) too low and the 3 recombinations 0.28 eV (22%) too high. In rev-vdW-DF2, 29 differences between them of over 0.2 eV (0.87 on average) were 58% off, and 86% had the right sign. So rev-vdW-DF2 missed our pass mark (0.2 eV and 25%, with differences under 50% off and 85% right in sign). RPBE met it. Trends between faces are barely tested. No measured case had a halogen, a precursor or a large ligand, or was on Mo or a silicide.", "That check is of clean faces. Among spectators only two values were checked, water's binding among O on Ru and CO's barrier to burning among O on Rh (with 0.44 of a layer, against the measured 0.5), and the mean absolute error was 0.18 eV (20% of the mean size) in rev-vdW-DF2, 0.33 (37%) in r²SCAN+rVV10, 0.18 (21%) in optB88-vdW and 0.27 (30%) in RPBE. These are too few for a pass.", "A lower arrangement may exist. A fragment that is no step's reactant has seldom had such a start.", "Of 161 random states and tops on covered faces, a search twice as long from another seed found one lower by over 0.1 eV for 29 (18%), by 1.12 eV at most, and only a higher one for 25. It found one for 1 of the 2 that had none.", "In 14 random cases with no spin in the narrower cells, VASP's r²SCAN+rVV10 gave the saddles' heights over their two ends within 0.008 eV of this program's on average (1.0% of their mean size), and 0.04 eV at worst."], "outcome": "The top is a saddle that was converged on DFT's forces, with a negative curvature along its mode. DFT relaxations from its two sides gave the structures before and after it. Those could stop at 0.05 eV/Å, so either may be a shelf and no true minimum.", "top_above_the_reactants_eV": {"covered": {"rev-vdW-DF2": 0.81, "r²SCAN+rVV10": 0.94, "optB88-vdW": 0.85, "RPBE": 1.36, "range": "0.55 eV, 56% of their mean size (0.13 eV without RPBE)"}, "clean": {"rev-vdW-DF2": 0.04, "r²SCAN+rVV10": 0.02, "optB88-vdW": 0.09, "RPBE": 0.15}}, "top_above_the_free_molecule_eV": {"covered": {"rev-vdW-DF2": 0.42, "r²SCAN+rVV10": 0.52, "optB88-vdW": 0.33, "RPBE": 1.61, "range": "1.28 eV, 178% of their mean size (0.19 eV without RPBE)", "signs": "agree"}, "clean": {"rev-vdW-DF2": -0.43, "r²SCAN+rVV10": -0.52, "optB88-vdW": -0.46, "RPBE": 0.4}}, "rise_of_the_top_from_the_clean_face_eV": {"rev-vdW-DF2": 0.85, "r²SCAN+rVV10": 1.05, "optB88-vdW": 0.79, "RPBE": 1.21, "range": "0.42 eV, 43% of their mean size (0.26 eV without RPBE)", "signs": "agree"}, "rates": {"about": "By transition-state theory, at kT/h over the highest in free energy of the top and the two sides, with no tunnelling, diffusion or count of equivalent paths. Where two fragments meet, a constant is per site, and is to be multiplied by both coverages. The adsorbate's atoms vibrate harmonically on a rigid slab, with imaginary modes and those under 50 cm⁻¹ raised to that, which understates the entropy of what is loosely bound. They leave out the layer's own vibrations and the entropy of its arrangements. The products apart have no energy here, so no rise to them is counted.", "°C": [200, 300, 400], "forward": {"rev-vdW-DF2_zero_point_change_to_the_top_eV": -0.07, "rev-vdW-DF2_prefactor_over_the_top_at_300_°C_per_s": "1.0e+12", "log10_rate_constant_per_s": {"rev-vdW-DF2": [4.1, 5.5, 6.5], "r²SCAN+rVV10": [2.7, 4.4, 5.5], "optB88-vdW": [3.7, 5.2, 6.2], "RPBE": [-1.8, 0.7, 2.4], "range": [5.9, 4.8, 4.1], "range_without_RPBE": [1.4, 1.1, 1.0]}}, "from_the_gas": {"about": "Of an ideal gas that is trapped at every collision, and then either leaves or takes this step, on 15 sites a nm². It assumes a free way to where the path begins, which may be a ready hole in the layer, so the real chance may be orders of magnitude lower.", "collisions_per_site_and_s_at_10_Pa": [6900.0, 6300.0, 5800.0], "log10_chance_per_collision_if_the_way_in_is_free": {"rev-vdW-DF2": [-8.3, -7.4, -6.7], "r²SCAN+rVV10": [-9.4, -8.3, -7.5], "optB88-vdW": [-7.3, -6.6, -6.0], "RPBE": [-21.0, -17.9, -15.6], "range": [13.7, 11.3, 9.6], "range_without_RPBE": [2.1, 1.7, 1.5]}}}, "in_rev-vdW-DF2": {"apart": {"SiHCl3*": "it lies clear of the slab", "H*": "H to 1 Ir"}, "along_the_path": {"before": {"eV_against_the_top_on_the_structures_mesh": -0.81, "parting_Si2–H3_Å": 1.48, "bonded": "it lies clear of the slab"}, "top": {"eV_against_the_top_on_the_structures_mesh": 0.0, "parting_Si2–H3_Å": 2.35, "bonded": "H to 1 Ir"}, "after": {"eV_against_the_top_on_the_structures_mesh": -0.13, "parting_Si2–H3_Å": 2.62, "bonded": "Si to 1 Si; H to 1 Ir"}}, "at_the_top": {"bonds_to_the_slab_Å": {"H3–Ir(s)": [1.6]}, "own_bonds_Å": {"Cl1–Si2": 2.13, "Si2–Cl4": 2.14, "Si2–Cl5": 2.13}, "bader_charge_e": -0.47, "bader_charges_e": {"Cl1": -0.71, "Si2": 1.75, "H3": -0.06, "Cl4": -0.72, "Cl5": -0.72}, "work_function_eV": {"the_layer_alone": 4.29, "with_it": 5.14}, "wavenumbers_cm-1": "42 45 60 66 69 85 157 170 215 368 431 450 453 481 2046", "to_the_nearest_spectators_Å": ["Si2–H(l) 2.66", "Cl1–H(l) 2.67", "Cl4–H(l) 2.69"], "structure_Å": "Cl1 0.00 0.00 4.09; Si2 1.64 -0.29 2.77; H3 1.80 -1.27 0.63; Cl4 2.13 -2.33 3.17; Cl5 3.19 0.77 3.77; Ir(s) 1.47 -1.16 -0.93; H(l) 0.52 2.12 2.65; H(l) -1.26 -1.34 2.16; H(l) 3.55 -4.43 2.24"}}, "notes": ["In RPBE the reactant lies above the free molecule at this structure, so barriers and rates from that state mean little there."], "doubts": ["Some of these results are doubtful; see the notes after them."], "notes_on_the_results": {"doubts": ["On a rigid slab the saddle has no imaginary mode, so its lowest one is left out of the rates."]}, "run_times": ["a search for a fragment's layers with the learned potential PET-MAD (208 atoms): 10,047 s on 16 vCPUs (AMD EPYC).", "anneals by molecular dynamics, and relaxations with a learned potential, and not DFT (128 atoms): 137 s on one shared H100.", "relaxations with a learned potential, and not DFT (128 atoms): 2 s on one shared H100.", "rev-vdW-DF2 relaxation of a slab in our DFT code, 5 runs (128 atoms): 119 to 394 s each on 16 vCPUs (AMD EPYC, Intel Xeon).", "rev-vdW-DF2 single point on a slab in our DFT code, with a search for lower electronic states, 3 runs (128 to 133 atoms): 147 to 431 s each on 16 vCPUs (AMD EPYC, Intel Xeon).", "a search for a fragment's poses with the learned potential PET-MAD (101 atoms): 462 s on 16 vCPUs (AMD EPYC).", "a search for a step's saddles with the learned potential PET-MAD, 2 runs (101 to 133 atoms): 835 to 2,978 s each on 16 vCPUs (AMD EPYC).", "a search for a fragment's poses among spectators with the learned potential PET-MAD (133 atoms): 384 s on 16 vCPUs (AMD EPYC).", "rev-vdW-DF2 search for a saddle and its ends in our DFT code, with the learned potential PET-MAD choosing the steps (133 atoms): 6,503 s on 16 vCPUs (Intel Xeon).", "r²SCAN+rVV10 single point on a slab in our DFT code, with a search for lower electronic states, 2 runs (128 to 133 atoms): 257 to 540 s each on 16 vCPUs (AMD EPYC, Intel Xeon).", "optB88-vdW single point on a slab in our DFT code, with a search for lower electronic states, 2 runs (128 to 133 atoms): 58 to 60 s each on 16 vCPUs (AMD EPYC, Intel Xeon).", "RPBE single point on a slab in our DFT code, with a search for lower electronic states, 2 runs (128 to 133 atoms): 38 to 46 s each on 16 vCPUs (AMD EPYC, Intel Xeon).", "rev-vdW-DF2 force constants of an adsorbate by finite differences in our DFT code (133 atoms): 1,994 s on 16 vCPUs (Intel Xeon)."]}